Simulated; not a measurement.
{"formula": "Sr3Y(BO3)3", "space_group": "R-3", "property": "lattice thermal conductivity", "of": {"temperature_K": 600}, "method": {"name": "the phonons' Boltzmann equation with three-phonon, four-phonon and isotope scattering, and wave-like tunnelling between branches, on forces from r²SCAN", "program": "The DFT code, phono3py 4.13 and FourPhonon 1.3, with our own scripts for the force constants", "known_error": "In our tests near 300 K, some in PBEsol, crystals that were too anharmonic for this method or had imaginary modes came out at 0.3 to 4 times the measured value."}, "notes": ["The crystal is taken as perfectly ordered, and any mixing of its elements on one kind of site, as in a solid solution, would usually lower the conductivity, and greatly if their masses differ widely.", "An element's sites are numbered in the order in which the structure lists them.", "Wavevectors q are in the reciprocal axes of the conventional cell.", "The remaining notes are on the crystal's structure and ground state.", "The gap in r²SCAN is typically 20 to 30% too narrow, by our tests."], "caution": "Some of these results are doubtful; see the notes after them.", "values": {"conductivity_W_per_m_K": null}, "structure": {"cell": {"a": 12.372, "c": 9.382}, "sites": [["Sr", "18f", 0.0418, 0.4647, 0.3132], ["Y", "3a", 0, 0, 0], ["Y", "3b", 0, 0, 0.5], ["B", "18f", 0.0561, 0.2013, 0.2378], ["O", "18f", 0.0068, 0.7408, 0.8072], ["O", "18f", 0.0465, 0.8797, 0.1443], ["O", "18f", 0.0584, 0.1763, 0.3816]], "relaxed_in": "r²SCAN", "starting_structure": "a calculated one from the Materials Project"}, "ground_state": {"method": "r²SCAN", "program": "dft", "energy_above_hull_meV_per_atom": 7, "magnetic_order": "none"}, "notes_on_the_results": {"notes": ["The conductivity isn't settled, since at 600 K the calculated widths of its phonons are on average 12.3% of their frequencies, and we trust this perturbation theory only up to 8%. Without four-phonon scattering, whose calculated rates are unsure once they are so high, the mean width would be 6.7%. The fitted force constants give no imaginary phonon.", "The solution itself came to 0.86 W/(m K), as a mean over directions. That and the figures below may be far off, and count as no values. In our tests, crystals that were too anharmonic mostly came out at 0.4 to 0.9 times their measured conductivities, but CuI at 4 times. The force constants were fitted to the forces in 48 randomly displaced supercells, with Born charges found by perturbation theory with r²SCAN.", "By direction, the solution came to 0.78 W/(m K) in the plane of a and b, and 1.04 along c.", "The heat capacity is 2.77 MJ/(m³ K). In displacements as large as classical thermal motion's, the cubic forces are 20% of the harmonic ones. The strongest bonds set that figure, which says little of a loosely held atom. Over all the modes, most of which carry little heat, the phonons' widths are on average 12.3% of their frequencies, and would be 6.7% without four-phonon scattering. Four-phonon collisions make 31% of the scattering of those that carry the heat.", "Half of the heat is carried by phonons below 39 cm⁻¹, and nine tenths below 308, in a spectrum that reaches 1352 and whose widest gap runs from 944 to 1194. Half is carried by free paths of over 5.0 nm, in modes that hold 0.36% of the heat capacity. Half is carried by phonons that are faster than 2.6 km/s, and half by those that live longer than 1.8 ps. These medians follow whichever modes still carry the heat, so more scattering can raise them.", "By frequency, in steps of 50 cm⁻¹ from zero, the shares of the heat are 58, 16, 7, 4, 3, 2, 3 and 3%, with 5% above 400. By branch, counted from the lowest at each wavevector, the first 6 carry 31, 33, 5, 1, 1 and 1%, and the other 90 together 28%.", "These are the 8 modes with the largest shares of the heat on this mesh of 135 wavevectors, each with its number of equivalent wavevectors, its frequency, speed and lifetime, and their joint share: branch 2 at q = (1/3, 0, 0), ×6, 35 cm⁻¹, 3.5 km/s, 2.6 ps, 10.9%; branch 1 at q = (1/3, 0, 0), ×6, 27 cm⁻¹, 2.6 km/s, 4.1 ps, 10.0%; branch 2 at q = (1/3, 0, 1/5), ×6, 40 cm⁻¹, 3.0 km/s, 2.3 ps, 5.5%; branch 2 at q = (0, 1/3, 1/5), ×6, 38 cm⁻¹, 2.8 km/s, 2.4 ps, 5.2%; branch 1 at q = (0, 1/3, 1/5), ×6, 33 cm⁻¹, 2.8 km/s, 2.3 ps, 4.8%; branch 2 at q = (0, 0, 1/5), ×2, 23 cm⁻¹, 3.2 km/s, 5.9 ps, 4.7%; branch 1 at q = (0, 0, 1/5), ×2, 23 cm⁻¹, 3.2 km/s, 5.9 ps, 4.7%; branch 1 at q = (1/3, 0, 1/5), ×6, 38 cm⁻¹, 3.1 km/s, 1.8 ps, 4.6%. The modes nearest Γ also stand for the longer waves that the mesh misses, so their shares, and those of the lowest frequencies, depend on the mesh. The four-phonon rates are sampled at random, so the lifetime and share of a mode that is scattered mostly that way can be far off.", "It would be 19% higher without four-phonon scattering, 1% higher with one isotope of each element, and the same by relaxation times. Tunnelling between modes gives 70% of it, or 0.60 W/(m K), which is left out of the shares of the heat above. Our own correction for the longest sound waves, which phono3py's mesh samples poorly, gives 6% of the conductivity. In grains of 100 nm, whose walls scatter every phonon, it is 0.85 W/(m K), or 99% as much. Of the heat in those grains, tunnelling aside, half is carried below 45 cm⁻¹ and nine tenths below 324, and the lowest three branches carry 67%. With the bulk crystal's tunnelling, the conductivity within such a grain is 0.76 W/(m K) along a, 0.76 along b and 1.02 along c. Tunnelling isn't calculated again for the mean values without four-phonon scattering, with one isotope of each element and in grains, but is held at 0.60 W/(m K).", "By the fitted force constants, the lowest optical mode at Γ is 70 cm⁻¹, with 57% of its kinetic energy on Sr and 42% on O (28% on O1); and the lowest mode of the waves that double the cell, at q = (1/2, 0, 1/2), is 56 cm⁻¹, with 65% of its kinetic energy on Sr, 21% on O (11% on O3) and 11% on Y (11% on Y2).", "At 600 K its phonons are strongly damped. Heat then also shifts their frequencies, which is left out, and can change the value by a third or more.", "A separate calculation of its harmonic spectrum, by frozen waves, found no imaginary mode at its own wavevectors."]}, "run_times": {"this_property": ["Drawing of randomly displaced supercells: 3 s on 4 vCPUs (Intel Xeon).", "r²SCAN single point, 50 runs: from 12 s (96 atoms, 4 k-points) to 57 s (160 atoms, 2×2×2 k-mesh) on 16 vCPUs (AMD EPYC), summing to 17 min.", "r²SCAN single point, 2 runs (96 atoms, 2 k-points): 25 to 27 s each on 4 vCPUs (AMD EPYC).", "r²SCAN DFPT permittivity and Born charges with their ground state (32 atoms, 3×3×3 k-mesh, further k-points of its own for the field's response): 23 s on 16 vCPUs (AMD EPYC).", "phono3py and FourPhonon, phonon Boltzmann transport with three-phonon scattering and randomly sampled four-phonon processes, after a fit of force constants to given forces (32 atoms, 135 three-phonon q-points): 4.8 min on 16 vCPUs (AMD EPYC).", "Together these used 5.9 vCPU-hours."]}}